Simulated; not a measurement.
{"series": "Binding of C₂H₃N₃, to give Co(II) with n × 1,2,4-triazole, at a net charge of +2", "what_changes": "the number of ligands, n", "about": "These values are gathered from the members' own records, and the series may have further members that aren't given here. A pair of members is compared in the methods that have both. The methods disagree on it if two put it in opposite orders, each by more than any stated margin, and it's otherwise too close to tell if one is within that margin. Signs are counted likewise. A percentage is null where the mean size is within the margin. Agreement between methods doesn't show that they're right.", "quantities": [{"quantity": "log₁₀ K of binding, with 12 outer waters", "methods_and_checks": ["Single points in def2-TZVPD and SMD water, with any CCSD(T) in a local approximation (DLPNO) and near its basis limit, on B3LYP-D4's structures and vibrations of the lowest forms that a learned potential proposed, at 25 °C. Any CCSD(T) has ωB97M-V's outer waters. All methods share their arrangements, which scatter by about 6 kJ/mol a solute, so small differences between members may be chance. Against 553 binding constants that were measured, or follow from measured constants, ωB97M-V's values with 12 outer waters were 2.5 powers of ten off on average (50% of their mean size), with a mean error of +1.8. The other methods' average misses were: PBE0-D3(BJ) 3.3, r²SCAN-D4 2.9, CCSD(T) 2.5 (on 131). Between like-charged cases that differ only in the ion or the ligand, the 2741 changes were off by 67% of their measured mean size, and 92% of the 1754 of a power of ten or more had the right sign. Within one oxidation state, the 2708 changes were off by 67% of their measured mean size, and 92% of the 1736 of a power of ten or more had the right sign. The check of ωB97M-V, whose marks were 2 powers of ten, 50% and 85%, was missed."], "members": [{"member": "n = 1", "note": "[Co(H₂O)₆]²⁺ + C₂H₃N₃ ⇌ [Co(C₂H₃N₃)(H₂O)₅]²⁺ + H₂O.", "ωB97M-V": 2.8, "PBE0-D3(BJ)": 2.4, "r²SCAN-D4": 2.6}, {"member": "n = 2", "note": "[Co(C₂H₃N₃)(H₂O)₅]²⁺ + C₂H₃N₃ ⇌ [Co(C₂H₃N₃)₂(H₂O)₄]²⁺ + H₂O.", "ωB97M-V": 3.3, "PBE0-D3(BJ)": 3.7, "r²SCAN-D4": 3.6}], "agreement": {"margin": 0.5, "all methods": {"on_each_member's_sign": {"agree": 2, "disagree": 0}, "on_each_pair's_order": {"agree": 0, "disagree": 0, "too_close_to_tell": 1}}, "PBE0-D3(BJ) against ωB97M-V": {"on_each_member's_sign": {"agree": 2, "disagree": 0}, "on_each_pair's_order": {"agree": 0, "disagree": 0, "too_close_to_tell": 1}, "mean_difference": 0.0, "mean_absolute_difference_as_percent_of_the_mean_size": 13.1, "mean_absolute_difference_in_changes_between_members_as_percent_of_their_mean_size": null}, "r²SCAN-D4 against ωB97M-V": {"on_each_member's_sign": {"agree": 2, "disagree": 0}, "on_each_pair's_order": {"agree": 0, "disagree": 0, "too_close_to_tell": 1}, "mean_difference": 0.05, "mean_absolute_difference_as_percent_of_the_mean_size": 8.2, "mean_absolute_difference_in_changes_between_members_as_percent_of_their_mean_size": null}}}, {"quantity": "log₁₀ K of binding, with no outer waters", "methods_and_checks": ["Single points in def2-TZVPD and SMD water, with any CCSD(T) in a local approximation (DLPNO) and near its basis limit, on B3LYP-D4's structures and vibrations of the lowest forms that a learned potential proposed, at 25 °C. Each species' form was chosen by ωB97M-V, allowing for outer waters, and so needn't be its lowest without them, or in another method. Against 553 binding constants that were measured, or follow from measured constants, ωB97M-V's values with no outer waters were 9.3 powers of ten off on average (185% of their mean size), with a mean error of +9.3. The other methods' average misses were: PBE0-D3(BJ) 10.0, r²SCAN-D4 10.1, LC-ωPBE-D3(BJ) 10.4, CCSD(T) 9.1 (on 188). Between like-charged cases that differ only in the ion or the ligand, the 2741 changes were off by 121% of their measured mean size, and 93% of the 1754 of a power of ten or more had the right sign. Within one oxidation state, the 2708 changes were off by 120% of their measured mean size, and 93% of the 1736 of a power of ten or more had the right sign. The check of ωB97M-V, whose marks were 2 powers of ten, 50% and 85%, was missed."], "members": [{"member": "n = 1", "note": "[Co(H₂O)₆]²⁺ + C₂H₃N₃ ⇌ [Co(C₂H₃N₃)(H₂O)₅]²⁺ + H₂O.", "ωB97M-V": 2.0, "PBE0-D3(BJ)": 2.4, "r²SCAN-D4": 2.1, "LC-ωPBE-D3(BJ)": 3.2}, {"member": "n = 2", "note": "[Co(C₂H₃N₃)(H₂O)₅]²⁺ + C₂H₃N₃ ⇌ [Co(C₂H₃N₃)₂(H₂O)₄]²⁺ + H₂O.", "ωB97M-V": -0.6, "PBE0-D3(BJ)": -0.1, "r²SCAN-D4": -0.4, "LC-ωPBE-D3(BJ)": 0.4}], "agreement": {"margin": 0.5, "all methods": {"on_each_member's_sign": {"agree": 1, "disagree": 0, "too_close_to_tell": 1}, "on_each_pair's_order": {"agree": 1, "disagree": 0}}, "PBE0-D3(BJ) against ωB97M-V": {"on_each_member's_sign": {"agree": 1, "disagree": 0, "too_close_to_tell": 1}, "on_each_pair's_order": {"agree": 1, "disagree": 0}, "mean_difference": 0.45, "mean_absolute_difference_as_percent_of_the_mean_size": 34.6, "mean_absolute_difference_in_changes_between_members_as_percent_of_their_mean_size": 3.8}, "r²SCAN-D4 against ωB97M-V": {"on_each_member's_sign": {"agree": 1, "disagree": 0, "too_close_to_tell": 1}, "on_each_pair's_order": {"agree": 1, "disagree": 0}, "mean_difference": 0.15, "mean_absolute_difference_as_percent_of_the_mean_size": 11.5, "mean_absolute_difference_in_changes_between_members_as_percent_of_their_mean_size": 3.8}, "LC-ωPBE-D3(BJ) against ωB97M-V": {"on_each_member's_sign": {"agree": 1, "disagree": 0, "too_close_to_tell": 1}, "on_each_pair's_order": {"agree": 1, "disagree": 0}, "mean_difference": 1.1, "mean_absolute_difference_as_percent_of_the_mean_size": 84.6, "mean_absolute_difference_in_changes_between_members_as_percent_of_their_mean_size": 7.7}}}, {"quantity": "the product's shortest bond from the centre to that ligand, in Å", "methods_and_checks": ["B3LYP-D4 in C-PCM water, with no outer waters. Each species' form was chosen by ωB97M-V, allowing for outer waters, and so needn't be its lowest without them, or in another method."], "members": [{"member": "n = 1", "note": "In [Co(C₂H₃N₃)(H₂O)₅]²⁺.", "B3LYP-D4": 2.088}, {"member": "n = 2", "note": "In [Co(C₂H₃N₃)₂(H₂O)₄]²⁺.", "B3LYP-D4": 2.093}]}]}